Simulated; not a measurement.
{"formula": "Nd3Ga3Ge2O10S3", "space_group": "P-62c", "property": "relaxed structure and ground state", "method": {"name": "PBE", "program": "VASP 6.6.1", "in_general": "The crystal is relaxed with density functional theory in VASP, a plane-wave PAW code, using PBE, a GGA functional, with spin. DFT starts from a learned potential's guess (PET-MAD or PET-OMat) where that lies near the starting structure, and from the starting structure too where the guess goes far. A few collinear magnetic orders are tried wherever a moment survives, and the relaxation keeps the starting symmetry unless such an order lowers it. All this is at 0 K, for perfectly ordered crystals, without zero-point energy, spin–orbit coupling, a Hubbard U or long-range dispersion forces. VASP gives the energies, forces and stresses, and our own optimiser moves the atoms and the cell, with the stress corrected for the finite cutoff.", "caveats": ["Holding 4f in the core can leave false steps in formation energy against La and Lu, which keep it in the valence. We haven't measured them in PBE. A frozen 4f shell overstates the lanthanides' contraction. In our r²SCAN tests against measured cells, insulators' volumes were typically 2% too large with Pr or Nd and 1 to 2% too small with Dy to Tm, against 0.5% too large with Y, La or Lu.", "The starting structure is from Yan et al., Dalton Transactions, 2025, doi:10.1039/d5dt01100k, with one misprinted coordinate corrected.", "Our PAW files hold the 4f electrons of Nd in the core, as those of a trivalent ion, so its 4f moments and levels are left out unless a method treats that shell by name."]}, "notes": ["Nd is calculated as trivalent, with its 4f electrons held in the core, so their moment and levels are left out.", "Holding 4f in the core can leave false steps in formation energy against La and Lu, which keep it in the valence. We haven't measured them in PBE. A frozen 4f shell overstates the lanthanides' contraction. In our r²SCAN tests against measured cells, insulators' volumes were typically 2% too large with Pr or Nd and 1 to 2% too small with Dy to Tm, against 0.5% too large with Y, La or Lu."], "values": {"volume_Å3_per_atom": 15.8, "density_g_per_cm3": 5.22, "formation_energy_eV_per_atom": -2.102, "band_gap_eV": 3.05, "magnetic_order_without_4f_moments": "none"}, "structure": {"cell": {"a": 10.17, "c": 7.407}, "sites": [["Nd", "6h", 0.0308, 0.3877, 0.25], ["Ga", "6g", 0.8099, 0, 0], ["Ge", "4f", "1/3", "2/3", 0.0055], ["O", "2c", "1/3", "2/3", 0.25], ["O", "6g", 0.1798, 0, 0], ["O", "12i", 0.1577, 0.5041, 0.5373], ["S", "6h", 0.0248, 0.6943, 0.25]], "relaxed_in": "PBE", "starting_structure": "a measured one, from a paper's table", "before_relaxation": {"space_group": "P-62c", "cell": {"a": 10.068, "c": 7.38}, "sites": [["Nd", "6h", 0.0252, 0.3821, 0.25], ["Ga", "6g", 0.8088, 0, 0], ["Ge", "4f", "1/3", "2/3", 0.0101], ["O", "2c", "1/3", "2/3", 0.25], ["O", "6g", 0.1778, 0, 0], ["O", "12i", 0.1594, 0.5029, 0.5357], ["S", "6h", 0.0183, 0.6896, 0.25]]}}, "notes_on_the_results": {"notes": ["Relaxed Nd₃Ga₃Ge₂O₁₀S₃: space group P-62c, 42 atoms in the primitive cell, 15.80 Å³ per atom, 5.22 g/cm³", "Neighbours: Nd has 7 O at 2.35 to 2.96 Å and 2 S at 3.13 and 3.15 Å. Ga has 2 O at 1.88 Å (114° apart) and 2 S at 2.27 Å [GaO₂S₂ tetrahedron, angles 103 to 114°]. Ge has 4 O (3 at 1.75 and 1 at 1.81 Å) [GeO₄, with angles of 100 and 117°]. O1 has 2 Ge at 1.81 Å (180° apart) and 3 Nd at 2.96 Å. O2 has 2 Ga at 1.88 Å (126° apart) and 2 Nd at 2.71 Å. O3 has 1 Ge at 1.75 Å and 2 Nd at 2.35 and 2.46 Å. S has 2 Ga at 2.27 Å (109° apart) and 2 Nd at 3.13 and 3.15 Å. The shortest Ga–Ga distance is 3.35 Å, Nd–Ge 3.47 Å, Ge–Ge 3.62 Å, Nd–Ga 3.65 Å and Nd–Nd 3.74 Å.", "Formation energy: −2.102 eV per atom, from double hcp Nd (space group P6_3/mmc), α-Ga (space group Cmce), Ge (space group Fd-3m), O₂ molecules and orthorhombic S₈ (space group Fddd).", "Magnetism: no moments survive from a start with parallel spins. Nd's 4f moment is left out, since its 4f electrons are held in the core.", "Band gap (PBE): 3.05 eV. Whether it is direct is left open, since the calculated cell is nearly 2 copies of a smaller one, whose bands it folds together."]}, "run_times": {"this_calculation": ["The learned potential PET-OMat, first guess at the structure, which DFT may not use (42 atoms): 10 s on 4 vCPUs (Intel Xeon).", "VASP, PBE single point, 2 runs (42 atoms): 5.7 min (12 k-points, spin-polarised, light settings) and 5.9 min (36 k-points) on 32 vCPUs (AMD EPYC).", "The learned potential PET-OMat, finite-difference Hessian to precondition DFT's relaxation (42 atoms): 14 s on 4 vCPUs (AMD EPYC).", "VASP, PBE relaxation (42 atoms, 12 k-points, 3 steps): 4.7 min on 32 vCPUs (AMD EPYC).", "VASP, PBE single point with band energies (42 atoms, 3×3×3 k-mesh, bands at 36 k-points): 7.8 min on 32 vCPUs (Intel Xeon).", "Together these used 13 vCPU-hours."]}}